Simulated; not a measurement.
{"formula": "YAg8", "space_group": "I4/mmm", "property": "relaxed structure and formation energy", "method": {"name": "r²SCAN", "program": "dft", "known_error": "On alloys and other crystals with few anions or none in our tests, it missed measured formation enthalpies by 0.05 eV per atom and volumes by 1.5% on average. Its competing phases and elements may have used any of our builds. Put on one zero, their energies agreed within 0.13 meV per atom in nine of ten, but about one magnetic run in fifty ended in another state."}, "notes": ["A learned potential took the relaxation's first steps, and DFT finished it. No distortion of lower symmetry was looked for, except any that an order of spins or orbitals brings, so the crystal may be unstable against one.", "The hull is built from a list of measured and predicted phases of these elements, in the same method. Most of those were relaxed by a learned potential and then loosely by DFT, which in a few left the potential's cell as it was.", "In our tests the cohesive energies of 22 transition metals missed by 0.4 eV per atom on average, and a compound carries its elements' errors in proportion.", "The states at the Fermi level are averaged over about 0.1 eV.", "A label such as Ag1 counts that element's sites, in the structure's order.", "The formation energy is relative to hcp Y (ferromagnetic in r²SCAN, unlike the real metal; the moments lower that metal by about 40 meV per Y atom) and fcc Ag.", "Our list of phases has no other structure of this formula, so none was compared."], "values": {"formation_energy_eV_per_atom": -0.046, "energy_above_hull_meV_per_atom": 77, "cohesive_energy_eV_per_atom": 3.05, "band_gap_eV": 0.0, "states_at_fermi_level_per_eV_per_atom": 0.33, "unenhanced_sommerfeld_coefficient_mJ_per_K2_per_mol_of_atoms": 0.77, "density_g_per_cm3": 9.45, "volume_Å3_per_atom": 18.58, "magnetic_order": "none", "dimensions_of_bonding": 3, "is_polar": false, "nearest_neighbours_Å": {"Ag–Ag": 2.84, "Y–Ag": 2.98}, "neighbours": {"Y": "12 Ag (4 at 2.98 and 8 at 3.04 Å) [cuboctahedron]", "Ag1": "10 Ag at 2.89 to 3.04 Å and 2 Y at 3.04 Å [cuboctahedron]", "Ag2": "11 Ag at 2.84 to 3.02 Å and 1 Y at 2.98 Å [cuboctahedron]"}, "lowest_mixture_of_other_formulas": [{"formula": "Y14Ag51", "space_group": "P-6", "share_of_atoms": 0.516, "formation_energy_eV_per_atom": -0.239, "structure_is_from": "the Materials Project"}, {"formula": "Ag", "share_of_atoms": 0.484}], "energy_above_that_mixture_meV_per_atom": 77}, "structure": {"cell": {"a": 8.81, "c": 4.31}, "sites": [["Y", "2a", 0, 0, 0], ["Ag", "8h", 0.3277, 0.3277, 0], ["Ag", "8i", 0.3388, 0, 0]], "relaxed_in": "r²SCAN", "before_relaxation": {"source": "a calculated one from the Alexandria database", "space_group": "I4/mmm", "cell": {"a": 8.908, "c": 4.354}, "sites": [["Y", "2a", 0, 0, 0], ["Ag", "8h", 0.3285, 0.3285, 0], ["Ag", "8i", 0.3385, 0, 0]]}}, "notes_on_the_results": {"notes": ["No lower state came from starting with parallel spins."]}, "run_times": {"relaxation_and_ground_state": ["The learned potential PET-MAD, first guess at the structure, which DFT may not use (9 atoms): 14 s on 4 vCPUs (AMD EPYC).", "r²SCAN single point, 5 runs (9 atoms): from 11 s (180 k-points, light settings) to 32 s (180 k-points, spin-polarised, light settings) on 4 vCPUs (Intel Xeon), summing to 1.9 min.", "r²SCAN relaxation (9 atoms, 320 k-points, 5 steps): 8 s on 16 vCPUs (AMD EPYC).", "r²SCAN single point with band energies (9 atoms, 320 k-points, bands at 140 k-points): 12 s on 16 vCPUs (Intel Xeon).", "Together these used 14 vCPU-minutes."]}}